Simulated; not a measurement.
{"material": "Ba(110) on Ta₂C(01−11) (anti-CdI₂ structure)", "family": "metal films on conducting carbides and nitrides", "design": {"metal": "Ba(110)", "substrate": "Ta2C(01-11)"}, "interface": "Ba(110) on Ta₂C(01−11) (anti-CdI₂ structure)", "metal_structure": "bcc", "model": "A clean film on a clean face, at 0 K. It is strained to a common cell with at least six of its atoms to a layer, and never to a smaller one or a multiple of that, even where the two lattices match, so it usually meets the face at many different sites. The work of adhesion is the work to part them, or twice the metal's surface energy if that is less. The contact angle follows from it by the Young–Dupré equation.", "method": "r²SCAN+rVV10 with PAW at 450 eV, in the DFT code. The learned potential PET-MAD searched for the face's reconstruction and the film's placing, and DFT relaxed the lowest that it found, with the ceramic's lower half held and the film's outer layers rigid. There is no dipole correction. Each material's crystal and surface energy, and an insulator's band edges, were calculated once beforehand, and aren't among this design's timed runs.", "check_against_measurements": {"summary": "The work of adhesion was compared with published wetting, mostly read at second hand (Samsonov 1980, Xiao 1996, Nicholas 1998, Frage 2002, and others). Nearly all is of liquid drops, whose works were divided by 0.78, the median ratio of the liquids' measured tensions to the calculated surface energies. Only six pairs on these crystals were scored, too few for a verdict. Changes between Ag, Cu, Co and Ni on TiN were 0.89 J/m² off, against 1.68 for predicting none. The one change of substrate was 2.7 J/m² off, against a single doubtful angle for Co on ZrN, so the least change is supported only for a change of metal. On TiN and TiC, Ag, Cu, Co and Sn came out 0.5 to 1.2 J/m² too high. Pairs that reacted in the laboratory or were disputed were left out, though some are allowed here, such as Co on TiC. The angle was not scored, and the height is unchecked. Those six are all on the rock salt structure. Two that were found later, Cu on Mo₂C and Ag on Ti₂SnC, were missed by 0.1 and 0.2 J/m². The second was calculated to wet fully, so its value is just twice silver's surface energy. The other structures are unchecked, as are films of Sb, Bi and compounds.", "properties": {"work of adhesion": {"bar": "missed, with an error in a change of 1.30 J/m² where at most 0.45 was allowed, on 4 independent changes where 8 were needed", "least_change_taken_as_resolved": "1.5 J/m²"}}}, "work_of_adhesion_J_per_m2": 0.8, "work_to_part_J_per_m2": 1.67, "work_to_part_before_sides_relax_J_per_m2": 1.74, "work_to_part_by_PET_MAD_J_per_m2": 1.51, "given_back_as_sides_relax_J_per_m2": {"film": 0.03, "ceramic": 0.03}, "contact_angle_degrees": 0, "metal_surface_energy_J_per_m2": 0.4, "ceramic_surface_energy_mean_of_both_faces_J_per_m2": 3.0, "first_layer_above_highest_ceramic_atom_angstrom": 2.79, "first_layer_to_nearest_ceramic_atom": {"Ba–Ta": {"least_angstrom": 2.99, "mean_angstrom": 3.29, "film_atoms": 8, "film_atoms_near_the_least": 5, "near_means_within_angstrom": 0.35}, "Ba–C": {"least_angstrom": 2.85, "mean_angstrom": 3.36, "film_atoms": 8, "film_atoms_near_the_least": 4, "near_means_within_angstrom": 0.35}}, "in_the_top_angstrom_of_a_cell_of_the_bare_face": "1 C and 2 Ta", "area_angstrom2": 139.4, "film_principal_strains": [0.0357, -0.0515], "angle_as_laid_between_film_shortest_in_plane_bond_and_face_shortest_repeat_degrees": 42.2, "k_mesh": [2, 2, 1], "crystals": ["Ta₂C is indexed in P-3m1, with a = 3.103 Å, c = 4.933 Å, as DFT relaxed it. It started from the Crystallography Open Database's entry 8101059, which PET-MAD relaxed first."], "structure_relaxed_by_PET_MAD": {"cell_angstrom": [[0.0, 11.234, 0.0], [-12.411, 0.0, 0.0], [0.0, 0.0, 32.026]], "elements": ["Ta", "Ta", "Ta", "Ta", "Ta", "Ta", "Ta", "Ta", "C", "C", "C", "C", "C", "C", "C", "C", "Ta", "Ta", "Ta", "Ta", "Ta", "Ta", "Ta", "Ta", "Ta", "Ta", "Ta", "Ta", "Ta", "Ta", "Ta", "Ta", "C", "C", "C", "C", "C", "C", "C", "C", "Ta", "Ta", "Ta", "Ta", "Ta", "Ta", "Ta", "Ta", "Ta", "Ta", "Ta", "Ta", "Ta", "Ta", "Ta", "Ta", "C", "C", "C", "C", "C", "C", "C", "C", "Ta", "Ta", "Ta", "Ta", "Ta", "Ta", "Ta", "Ta", "Ta", "Ta", "Ta", "Ta", "Ta", "Ta", "Ta", "Ta", "C", "C", "C", "C", "C", "C", "C", "C", "Ta", "Ta", "Ta", "Ta", "Ta", "Ta", "Ta", "Ta", "Ba", "Ba", "Ba", "Ba", "Ba", "Ba", "Ba", "Ba", "Ba", "Ba", "Ba", "Ba", "Ba", "Ba", "Ba", "Ba", "Ba", "Ba", "Ba", "Ba", "Ba", "Ba", "Ba", "Ba", "Ba", "Ba", "Ba", "Ba", "Ba", "Ba", "Ba", "Ba"], "positions_angstrom": [[-7.757, 1.054, 5.564], [-9.308, 6.671, 5.564], [-4.654, 1.054, 5.564], [-6.205, 6.671, 5.564], [-1.551, 1.054, 5.564], [-3.102, 6.671, 5.564], [-10.86, 1.054, 5.564], [-12.411, 6.671, 5.564], [-9.308, 2.546, 5.5], [-10.86, 8.163, 5.5], [-6.205, 2.546, 5.5], [-7.757, 8.163, 5.5], [-3.103, 2.546, 5.5], [-4.654, 8.163, 5.5], [-12.411, 2.546, 5.5], [-1.551, 8.163, 5.5], [-7.757, 4.025, 5.847], [-9.308, 9.642, 5.847], [-4.654, 4.025, 5.847], [-6.206, 9.642, 5.847], [-1.551, 4.025, 5.847], [-3.103, 9.642, 5.847], [-10.86, 4.025, 5.847], [0.0, 9.642, 5.847], [-9.309, 2.325, 7.819], [-10.86, 7.942, 7.819], [-6.206, 2.325, 7.819], [-7.757, 7.942, 7.819], [-3.103, 2.325, 7.819], [-4.654, 7.942, 7.819], [-0.0, 2.325, 7.819], [-1.552, 7.942, 7.819], [-7.757, 3.856, 7.987], [-9.308, 9.474, 7.987], [-4.654, 3.856, 7.987], [-6.206, 9.474, 7.987], [-1.551, 3.856, 7.987], [-3.103, 9.474, 7.987], [-10.86, 3.856, 7.987], [-0.0, 9.474, 7.987], [-9.308, 5.385, 8.174], [-10.86, 11.002, 8.174], [-6.206, 5.385, 8.174], [-7.757, 11.002, 8.174], [-3.103, 5.385, 8.174], [-4.654, 11.002, 8.174], [0.0, 5.385, 8.174], [-1.551, 11.002, 8.174], [-7.757, 3.613, 10.18], [-9.314, 9.228, 10.202], [-4.666, 3.614, 10.174], [-6.205, 9.241, 10.152], [-1.549, 3.61, 10.173], [-3.098, 9.228, 10.194], [-10.859, 3.61, 10.194], [-0.003, 9.236, 10.189], [-9.312, 5.137, 10.391], [-10.863, 10.759, 10.407], [-6.209, 5.148, 10.39], [-7.761, 10.759, 10.388], [-3.103, 5.146, 10.347], [-4.649, 10.764, 10.376], [-0.002, 5.138, 10.396], [-1.552, 10.765, 10.402], [-9.314, 1.034, 10.523], [-10.866, 6.65, 10.524], [-6.208, 1.039, 10.492], [-7.767, 6.653, 10.486], [-3.102, 1.047, 10.498], [-4.655, 6.666, 10.479], [-12.412, 1.038, 10.521], [-1.55, 6.657, 10.499], [-9.295, 4.999, 12.509], [-10.894, 10.624, 12.545], [-6.199, 5.015, 12.523], [-7.731, 10.604, 12.504], [-3.117, 5.007, 12.428], [-4.652, 10.606, 12.478], [-12.432, 4.98, 12.533], [-1.571, 10.645, 12.542], [-9.302, 0.866, 12.814], [-10.863, 6.499, 12.806], [-6.184, 0.88, 12.786], [-7.763, 6.507, 12.8], [-3.13, 0.912, 12.778], [-4.649, 6.513, 12.798], [-0.007, 0.927, 12.818], [-1.572, 6.504, 12.799], [-7.743, 2.339, 12.774], [-9.306, 7.981, 12.82], [-4.671, 2.39, 12.764], [-6.214, 7.985, 12.664], [-1.58, 2.38, 12.781], [-3.111, 7.986, 12.814], [-10.826, 2.372, 12.81], [-0.012, 7.97, 12.788], [-10.751, 17.384, 15.652], [-12.381, 13.218, 15.686], [-13.596, 9.229, 15.771], [-15.282, 16.376, 15.468], [-16.752, 11.925, 15.55], [-18.482, 7.994, 15.615], [-19.949, 14.965, 15.687], [-9.132, 10.82, 15.572], [-8.341, 7.102, 19.367], [-9.907, 14.11, 19.38], [-11.449, 9.907, 19.434], [-13.029, 16.922, 19.45], [-14.58, 12.708, 19.416], [-16.106, 8.502, 19.37], [-17.648, 15.531, 19.368], [-19.19, 11.305, 19.386], [-10.681, 17.621, 22.984], [-12.232, 13.408, 22.984], [-13.784, 9.195, 22.984], [-15.335, 16.216, 22.984], [-16.886, 12.003, 22.984], [-18.438, 7.791, 22.984], [-19.989, 14.812, 22.984], [-9.129, 10.599, 22.984], [-8.354, 7.088, 26.526], [-9.905, 14.11, 26.526], [-11.456, 9.897, 26.526], [-13.008, 16.918, 26.526], [-14.559, 12.706, 26.526], [-16.111, 8.493, 26.526], [-17.662, 15.514, 26.526], [-19.213, 11.301, 26.526]]}, "structure_relaxed_by_DFT": {"cell_angstrom": [[0.0, 11.234, 0.0], [-12.411, 0.0, 0.0], [0.0, 0.0, 32.026]], "elements": ["Ta", "Ta", "Ta", "Ta", "Ta", "Ta", "Ta", "Ta", "C", "C", "C", "C", "C", "C", "C", "C", "Ta", "Ta", "Ta", "Ta", "Ta", "Ta", "Ta", "Ta", "Ta", "Ta", "Ta", "Ta", "Ta", "Ta", "Ta", "Ta", "C", "C", "C", "C", "C", "C", "C", "C", "Ta", "Ta", "Ta", "Ta", "Ta", "Ta", "Ta", "Ta", "Ta", "Ta", "Ta", "Ta", "Ta", "Ta", "Ta", "Ta", "C", "C", "C", "C", "C", "C", "C", "C", "Ta", "Ta", "Ta", "Ta", "Ta", "Ta", "Ta", "Ta", "Ta", "Ta", "Ta", "Ta", "Ta", "Ta", "Ta", "Ta", "C", "C", "C", "C", "C", "C", "C", "C", "Ta", "Ta", "Ta", "Ta", "Ta", "Ta", "Ta", "Ta", "Ba", "Ba", "Ba", "Ba", "Ba", "Ba", "Ba", "Ba", "Ba", "Ba", "Ba", "Ba", "Ba", "Ba", "Ba", "Ba", "Ba", "Ba", "Ba", "Ba", "Ba", "Ba", "Ba", "Ba", "Ba", "Ba", "Ba", "Ba", "Ba", "Ba", "Ba", "Ba"], "positions_angstrom": [[-7.757, 1.054, 5.564], [-9.308, 6.671, 5.564], [-4.654, 1.054, 5.564], [-6.205, 6.671, 5.564], [-1.551, 1.054, 5.564], [-3.102, 6.671, 5.564], [-10.86, 1.054, 5.564], [-12.411, 6.671, 5.564], [-9.308, 2.546, 5.5], [-10.86, 8.163, 5.5], [-6.205, 2.546, 5.5], [-7.757, 8.163, 5.5], [-3.103, 2.546, 5.5], [-4.654, 8.163, 5.5], [-12.411, 2.546, 5.5], [-1.551, 8.163, 5.5], [-7.757, 4.025, 5.847], [-9.308, 9.642, 5.847], [-4.654, 4.025, 5.847], [-6.206, 9.642, 5.847], [-1.551, 4.025, 5.847], [-3.103, 9.642, 5.847], [-10.86, 4.025, 5.847], [0.0, 9.642, 5.847], [-9.309, 2.325, 7.819], [-10.86, 7.942, 7.819], [-6.206, 2.325, 7.819], [-7.757, 7.942, 7.819], [-3.103, 2.325, 7.819], [-4.654, 7.942, 7.819], [-0.0, 2.325, 7.819], [-1.552, 7.942, 7.819], [-7.757, 3.856, 7.987], [-9.308, 9.474, 7.987], [-4.654, 3.856, 7.987], [-6.206, 9.474, 7.987], [-1.551, 3.856, 7.987], [-3.103, 9.474, 7.987], [-10.86, 3.856, 7.987], [0.0, 9.474, 7.987], [-9.308, 5.385, 8.174], [-10.86, 11.002, 8.174], [-6.206, 5.385, 8.174], [-7.757, 11.002, 8.174], [-3.103, 5.385, 8.174], [-4.654, 11.002, 8.174], [0.0, 5.385, 8.174], [-1.551, 11.002, 8.174], [-7.756, 3.613, 10.166], [-9.314, 9.228, 10.166], [-4.66, 3.619, 10.147], [-6.207, 9.246, 10.135], [-1.547, 3.615, 10.156], [-3.099, 9.228, 10.167], [-10.857, 3.615, 10.168], [-0.003, 9.234, 10.166], [-9.312, 5.151, 10.354], [-10.865, 10.771, 10.356], [-6.208, 5.159, 10.346], [-7.76, 10.775, 10.337], [-3.1, 5.159, 10.322], [-4.652, 10.777, 10.334], [0.0, 5.154, 10.358], [-1.551, 10.776, 10.354], [-9.314, 1.058, 10.51], [-10.86, 6.678, 10.53], [-6.204, 1.066, 10.492], [-7.765, 6.677, 10.494], [-3.102, 1.07, 10.493], [-4.652, 6.683, 10.495], [-12.412, 1.066, 10.515], [-1.551, 6.685, 10.507], [-9.295, 4.992, 12.494], [-10.882, 10.613, 12.501], [-6.204, 4.992, 12.486], [-7.739, 10.601, 12.457], [-3.116, 4.996, 12.419], [-4.643, 10.599, 12.451], [-12.422, 4.99, 12.506], [-1.566, 10.63, 12.495], [-9.3, 0.846, 12.792], [-10.862, 6.481, 12.792], [-6.185, 0.856, 12.786], [-7.755, 6.489, 12.82], [-3.12, 0.896, 12.769], [-4.65, 6.494, 12.818], [-0.013, 0.901, 12.813], [-1.566, 6.488, 12.801], [-7.746, 2.357, 12.789], [-9.312, 7.993, 12.825], [-4.665, 2.401, 12.746], [-6.201, 7.997, 12.641], [-1.571, 2.392, 12.796], [-3.1, 8.005, 12.844], [-10.839, 2.377, 12.785], [-0.014, 7.992, 12.811], [-10.747, 17.54, 15.636], [-12.287, 13.299, 15.727], [-13.741, 9.318, 15.779], [-15.174, 16.415, 15.5], [-16.915, 11.961, 15.514], [-18.46, 7.757, 15.617], [-19.953, 14.984, 15.747], [-9.056, 10.775, 15.534], [-8.322, 7.103, 19.362], [-9.885, 14.11, 19.4], [-11.435, 9.918, 19.413], [-13.005, 16.894, 19.41], [-14.586, 12.702, 19.391], [-16.096, 8.485, 19.342], [-17.627, 15.547, 19.371], [-19.177, 11.304, 19.379], [-10.672, 17.623, 22.983], [-12.224, 13.41, 22.983], [-13.775, 9.198, 22.983], [-15.327, 16.219, 22.983], [-16.878, 12.006, 22.983], [-18.43, 7.793, 22.983], [-19.981, 14.815, 22.983], [-9.121, 10.602, 22.983], [-8.345, 7.091, 26.525], [-9.897, 14.112, 26.525], [-11.448, 9.9, 26.525], [-13.0, 16.921, 26.525], [-14.551, 12.708, 26.525], [-16.102, 8.495, 26.525], [-17.654, 15.517, 26.525], [-19.205, 11.304, 26.525]]}, "work_of_adhesion_is_capped": "The calculated work to part is larger than the metal's own work of cohesion, so the work of adhesion is the latter. The work to part is the interface's, and a margin of under about 0.1 J/m² doesn't settle which would break first.", "run_times": ["search of a film's placings with PET-MAD (128 atoms): 170 s on 16 vCPUs (AMD EPYC).", "r²SCAN+rVV10 relaxation of a slab, 5 runs (32 to 128 atoms): 15 to 307 s each on 16 vCPUs (AMD EPYC)."]}